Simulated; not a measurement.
{"series": "Ions by the loss of I from CIX2, in the gas", "what_changes": "the ligand X", "about": "These values are gathered from the members' own records, and the series may have further members that aren't given here. A pair of members is compared in the methods that have both. The methods disagree on it if two put it in opposite orders, each by more than any stated margin, and it's otherwise too close to tell if one is within that margin. Signs are counted likewise. A percentage is null where the mean size is within the margin. Agreement between methods doesn't show that they're right.", "quantities": [{"quantity": "the threshold at 0 K of dissociative attachment, with the electron on what is lost, in eV", "methods_and_checks": ["A threshold is the least energy that an electron has to bring for the parts at rest, with no barrier or resonance calculated, and a negative one means that the step gives out energy. Single points in PySCF, in a triple-zeta basis with diffuse functions (quadruple zeta for CCSD(T)), on ωB97X-D3(BJ) structures, with a shared spin–orbit shift and, unless the value is vertical, zero-point energy. A member may never have been made. Each ion has the lowest form that any start reached. Other isomers weren't searched for, and may lie lower. Thresholds of attachment aren't checked against measurements."], "members": [{"member": "e⁻ + CH2I → CH2 + I⁻ (X = H)", "ωB97M-V": -0.19, "PBE0-D3(BJ)": -0.11, "r²SCAN-D4": -0.23, "B2GP-PLYP-D3(BJ)": -0.18, "CCSD(T)": -0.2}, {"member": "e⁻ + CF2I → CF2 + I⁻ (X = F)", "ωB97M-V": -2.3, "PBE0-D3(BJ)": -1.87, "r²SCAN-D4": -1.83, "B2GP-PLYP-D3(BJ)": -2.09, "CCSD(T)": -2.27}, {"member": "e⁻ + CCl2I → CCl2 + I⁻ (X = Cl)", "ωB97M-V": -1.42, "PBE0-D3(BJ)": -1.09, "r²SCAN-D4": -1.18, "B2GP-PLYP-D3(BJ)": -1.21, "CCSD(T)": -1.41}, {"member": "e⁻ + CBr2I → CBr2 + I⁻ (X = Br)", "ωB97M-V": -1.28, "PBE0-D3(BJ)": -1.03, "r²SCAN-D4": -1.15, "B2GP-PLYP-D3(BJ)": -1.1, "CCSD(T)": -1.3}], "agreement": {"margin": 0.05, "all methods": {"on_each_member's_sign": {"agree": 4, "disagree": 0}, "on_each_pair's_order": {"agree": 5, "disagree": 0, "too_close_to_tell": 1}}, "PBE0-D3(BJ) against ωB97M-V": {"on_each_member's_sign": {"agree": 4, "disagree": 0}, "on_each_pair's_order": {"agree": 6, "disagree": 0}, "mean_difference": 0.272, "mean_absolute_difference_as_percent_of_the_mean_size": 21.0, "mean_absolute_difference_in_changes_between_members_as_percent_of_their_mean_size": 17.5}, "r²SCAN-D4 against ωB97M-V": {"on_each_member's_sign": {"agree": 4, "disagree": 0}, "on_each_pair's_order": {"agree": 5, "disagree": 0, "too_close_to_tell": 1}, "mean_difference": 0.2, "mean_absolute_difference_as_percent_of_the_mean_size": 17.0, "mean_absolute_difference_in_changes_between_members_as_percent_of_their_mean_size": 25.3}, "B2GP-PLYP-D3(BJ) against ωB97M-V": {"on_each_member's_sign": {"agree": 4, "disagree": 0}, "on_each_pair's_order": {"agree": 6, "disagree": 0}, "mean_difference": 0.152, "mean_absolute_difference_as_percent_of_the_mean_size": 11.8, "mean_absolute_difference_in_changes_between_members_as_percent_of_their_mean_size": 9.7}, "CCSD(T) against ωB97M-V": {"on_each_member's_sign": {"agree": 4, "disagree": 0}, "on_each_pair's_order": {"agree": 6, "disagree": 0}, "mean_difference": 0.0025, "mean_absolute_difference_as_percent_of_the_mean_size": 1.3, "mean_absolute_difference_in_changes_between_members_as_percent_of_their_mean_size": 2.6}}}, {"quantity": "the threshold at 0 K of dissociative ionisation, in eV", "methods_and_checks": ["A threshold is the least energy that an electron has to bring for the parts at rest, with no barrier or resonance calculated, and a negative one means that the step gives out energy. Single points in PySCF, in a triple-zeta basis with diffuse functions (quadruple zeta for CCSD(T)), on ωB97X-D3(BJ) structures, with a shared spin–orbit shift and, unless the value is vertical, zero-point energy. A member may never have been made. Each ion has the lowest form that any start reached. Other isomers weren't searched for, and may lie lower. The check that follows covers only the members that are marked as within it. On 16 measured thresholds of dissociative ionisation (of halomethanes, three hydrides and three carbonyls), ωB97M-V is off by a mean of 0.25 eV (2.1%), which passes the limit of 3% that was set beforehand, as do its trends."], "members": [{"member": "e⁻ + CH2I → CH2⁺ + I + 2 e⁻ (X = H)", "ωB97M-V": 13.01, "PBE0-D3(BJ)": 13.34, "r²SCAN-D4": 13.37, "B2GP-PLYP-D3(BJ)": 12.99, "CCSD(T)": 13.08}, {"member": "e⁻ + CF2I → CF2⁺ + I + 2 e⁻ (X = F)", "ωB97M-V": 12.02, "PBE0-D3(BJ)": 12.23, "r²SCAN-D4": 12.2, "B2GP-PLYP-D3(BJ)": 12.07, "CCSD(T)": 12.08}, {"member": "e⁻ + CCl2I → CCl2⁺ + I + 2 e⁻ (X = Cl)", "ωB97M-V": 10.67, "PBE0-D3(BJ)": 10.84, "r²SCAN-D4": 10.72, "B2GP-PLYP-D3(BJ)": 10.73, "CCSD(T)": 10.77}, {"member": "e⁻ + CBr2I → CBr2⁺ + I + 2 e⁻ (X = Br)", "ωB97M-V": 10.45, "PBE0-D3(BJ)": 10.57, "r²SCAN-D4": 10.43, "B2GP-PLYP-D3(BJ)": 10.47, "CCSD(T)": 10.48}], "agreement": {"margin": 0.05, "all methods": {"on_each_member's_sign": {"agree": 4, "disagree": 0}, "on_each_pair's_order": {"agree": 6, "disagree": 0}}, "PBE0-D3(BJ) against ωB97M-V": {"on_each_member's_sign": {"agree": 4, "disagree": 0}, "on_each_pair's_order": {"agree": 6, "disagree": 0}, "mean_difference": 0.208, "mean_absolute_difference_as_percent_of_the_mean_size": 1.8, "mean_absolute_difference_in_changes_between_members_as_percent_of_their_mean_size": 7.4}, "r²SCAN-D4 against ωB97M-V": {"on_each_member's_sign": {"agree": 4, "disagree": 0}, "on_each_pair's_order": {"agree": 6, "disagree": 0}, "mean_difference": 0.143, "mean_absolute_difference_as_percent_of_the_mean_size": 1.3, "mean_absolute_difference_in_changes_between_members_as_percent_of_their_mean_size": 14.1}, "B2GP-PLYP-D3(BJ) against ωB97M-V": {"on_each_member's_sign": {"agree": 4, "disagree": 0}, "on_each_pair's_order": {"agree": 6, "disagree": 0}, "mean_difference": 0.0275, "mean_absolute_difference_as_percent_of_the_mean_size": 0.3, "mean_absolute_difference_in_changes_between_members_as_percent_of_their_mean_size": 3.0}, "CCSD(T) against ωB97M-V": {"on_each_member's_sign": {"agree": 4, "disagree": 0}, "on_each_pair's_order": {"agree": 6, "disagree": 0}, "mean_difference": 0.065, "mean_absolute_difference_as_percent_of_the_mean_size": 0.6, "mean_absolute_difference_in_changes_between_members_as_percent_of_their_mean_size": 2.4}}}, {"quantity": "the threshold at 0 K of dissociative attachment, with the electron on what remains, in eV", "methods_and_checks": ["A threshold is the least energy that an electron has to bring for the parts at rest, with no barrier or resonance calculated, and a negative one means that the step gives out energy. Single points in PySCF, in a triple-zeta basis with diffuse functions (quadruple zeta for CCSD(T)), on ωB97X-D3(BJ) structures, with a shared spin–orbit shift and, unless the value is vertical, zero-point energy. A member may never have been made. Each ion has the lowest form that any start reached. Other isomers weren't searched for, and may lie lower. Thresholds of attachment aren't checked against measurements."], "members": [{"member": "e⁻ + CH2I → CH2⁻ + I (X = H)", "ωB97M-V": 2.08, "PBE0-D3(BJ)": 2.31, "r²SCAN-D4": 2.24, "B2GP-PLYP-D3(BJ)": 2.18, "CCSD(T)": 2.11}, {"member": "e⁻ + CF2I → CF2⁻ + I (X = F)", "ωB97M-V": 0.48, "PBE0-D3(BJ)": 0.78, "r²SCAN-D4": 0.75, "B2GP-PLYP-D3(BJ)": 0.58, "CCSD(T)": 0.53}, {"member": "e⁻ + CCl2I → CCl2⁻ + I (X = Cl)", "ωB97M-V": -0.02, "PBE0-D3(BJ)": 0.19, "r²SCAN-D4": 0.05, "B2GP-PLYP-D3(BJ)": 0.08, "CCSD(T)": -0.03}, {"member": "e⁻ + CBr2I → CBr2⁻ + I (X = Br)", "ωB97M-V": -0.24, "PBE0-D3(BJ)": -0.08, "r²SCAN-D4": -0.24, "B2GP-PLYP-D3(BJ)": -0.14, "CCSD(T)": -0.28}], "agreement": {"margin": 0.05, "all methods": {"on_each_member's_sign": {"agree": 3, "disagree": 0, "too_close_to_tell": 1}, "on_each_pair's_order": {"agree": 6, "disagree": 0}}, "PBE0-D3(BJ) against ωB97M-V": {"on_each_member's_sign": {"agree": 3, "disagree": 0, "too_close_to_tell": 1}, "on_each_pair's_order": {"agree": 6, "disagree": 0}, "mean_difference": 0.225, "mean_absolute_difference_as_percent_of_the_mean_size": 31.9, "mean_absolute_difference_in_changes_between_members_as_percent_of_their_mean_size": 5.9}, "r²SCAN-D4 against ωB97M-V": {"on_each_member's_sign": {"agree": 3, "disagree": 0, "too_close_to_tell": 1}, "on_each_pair's_order": {"agree": 6, "disagree": 0}, "mean_difference": 0.125, "mean_absolute_difference_as_percent_of_the_mean_size": 17.7, "mean_absolute_difference_in_changes_between_members_as_percent_of_their_mean_size": 12.1}, "B2GP-PLYP-D3(BJ) against ωB97M-V": {"on_each_member's_sign": {"agree": 3, "disagree": 0, "too_close_to_tell": 1}, "on_each_pair's_order": {"agree": 6, "disagree": 0}, "mean_difference": 0.1, "mean_absolute_difference_as_percent_of_the_mean_size": 14.2, "mean_absolute_difference_in_changes_between_members_as_percent_of_their_mean_size": 0.0}, "CCSD(T) against ωB97M-V": {"on_each_member's_sign": {"agree": 3, "disagree": 0, "too_close_to_tell": 1}, "on_each_pair's_order": {"agree": 6, "disagree": 0}, "mean_difference": 0.0075, "mean_absolute_difference_as_percent_of_the_mean_size": 4.6, "mean_absolute_difference_in_changes_between_members_as_percent_of_their_mean_size": 4.2}}}]}